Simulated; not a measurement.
{"formula": "Cu2ZrSe3", "space_group": "C2/m", "property": "electronic permittivity and Born charges", "method": {"name": "HSE06 perturbation theory, with the ions held, on the structure from r²SCAN", "program": "dft", "known_error": "In our tests of HSE06 on 19 crystals without moments, the electronic permittivity was typically 2% from the measured one, and at worst 35% too low."}, "notes": ["The structure's stability wasn't tested in HSE06.", "The remaining notes are on the crystal's structure and ground state.", "r²SCAN puts Cu's and Ag's filled d levels too high, so such a compound's gap is typically 0.6 to 1.1 eV too narrow, and can close."], "caution": "Some of these results are doubtful; see the notes after them.", "structure": {"cell": {"a": 19.284, "b": 3.878, "c": 6.869, "beta": 97.23}, "sites": [["Cu", "4i", 0.0459, 0, 0.1596], ["Cu", "4i", 0.2899, 0, 0.5619], ["Zr", "4i", 0.3527, 0, 0.9558], ["Se", "4i", 0.0826, 0, 0.8311], ["Se", "4i", 0.2459, 0, 0.2188], ["Se", "4i", 0.4153, 0, 0.6468]], "relaxed_in": "r²SCAN", "starting_structure": "a calculated one, made by putting other elements into a structure from the Materials Project or the Crystallography Open Database and relaxing it with the learned potential PET-OMat"}, "values": {"electronic_permittivity": null, "refractive_index": null, "principal_refractive_indices": null, "birefringence": null, "reflectance_below_the_gap": null, "electronic_polarisability_Å3_per_formula_unit": null, "electronic_permittivity_tensor": null, "born_charges_e": null}, "ground_state": {"method": "r²SCAN", "program": "dft", "energy_above_hull_meV_per_atom": 0, "magnetic_order": "none"}, "notes_on_the_results": {"notes": ["Those differ slightly, which adds to the error of any difference between the runs, and can by itself fail a check.", "The numbers that follow are only as calculated, and are too unsure to count as results. The response to a field didn't converge with the k-points of our usual mesh, and no finer one was run.", "Electronic permittivity ε∞, with the ions held: 9.13 along b, and from 7.38 to 8.50 in the plane of a and c, with a mean of 8.34. Well below the gap and above the vibrations, the mean gives a refractive index of 2.887, and the birefringence is 0.304.", "Born charges in e, as means over directions: Cu1 +0.42 (principal values +0.20, +0.27 and +0.79), Cu2 +0.83 (principal values +0.56, +0.91 and +1.01), Zr +4.12 (principal values +3.15, +3.51 and +5.70), Se1 −1.84 (principal values −2.97, −1.86 and −0.68), Se2 −2.40 (principal values −3.02, −2.20 and −1.98), Se3 −1.13 (principal values −1.53, −0.94 and −0.91).", "Where the gap without exact exchange is narrow or closed, as it is here, HSE06's electronic permittivity can be far off."]}, "run_times": {"this_property": ["HSE06 single point (12 atoms, 36 k-points): 18 s on 16 vCPUs (AMD EPYC).", "HSE06 DFPT permittivity and Born charges with their ground state (12 atoms, 36 k-points): 7.5 min on 32 vCPUs (AMD EPYC).", "r²SCAN DFPT permittivity and Born charges with their ground state (12 atoms, 36 k-points): 5.7 min on 16 vCPUs (Intel Xeon).", "r²SCAN DFPT permittivity and Born charges with their ground state (12 atoms, 160 k-points, further k-points of its own for the field's response): 4.1 min on 4 vCPUs (AMD EPYC 9R45).", "Together these used 5.9 vCPU-hours."]}}